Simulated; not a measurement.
{"formula": "KBiCuCl5", "space_group": "C2/c", "property": "electric field gradients and quadrupole couplings", "method": {"name": "r²SCAN+rVV10", "program": "dft", "known_error": "In our tests on 74 crystals, 83 quadrupole couplings of various elements lay typically 10% from the measured ones, and within 25% four times in five, though small ones can be far off."}, "notes": ["The gradients are for atoms at rest. Vzz is the tensor's principal value of largest size. A coupling is the size of eQVzz/h, for the isotope's tabulated quadrupole moment Q (Stone, IAEA, INDC(NDS)-0833, 2021, and for Bi arXiv:2503.19488). A site's number counts its element's sites in the structure's order. The gradients are calculated with harder PAW data than usual, which can change the gradients at elements other than Bi by about a tenth.", "Spin–orbit coupling is left out, which can move the gradients at and beside Bi. In our tests it moved some heavy elements' by next to nothing, and Bi's in Bi₂Se₃ by over half.", "The remaining notes are on the crystal's structure and ground state.", "r²SCAN binds monovalent Cu in halides too weakly against divalent Cu and the metal, by 0.3 to 0.5 eV for each Cu atom in our tests against measurement. So it makes the real CuCl, CuBr and CuI unstable, and halides with less Cu too stable.", "r²SCAN+rVV10 puts Cu's and Ag's filled d levels too high, so such a compound's gap is typically 1 to 2 eV too narrow, and can close.", "With spin–orbit coupling a gap in r²SCAN+rVV10 is usually too narrow, so it needn't be nearer the real one than the gap without."], "values": {"sites": {"K": {"Vzz_1e21_V_per_m2": 2.11, "asymmetry": 0.29, "isotope": "39K", "quadrupole_coupling_size_MHz": 3.07, "highest_NQR_line_MHz": 1.56}, "Bi": {"Vzz_1e21_V_per_m2": 18.2, "asymmetry": 0.22, "Vzz_axis": "at 14° to its shortest bond (to Cl)", "isotope": "209Bi", "quadrupole_coupling_size_MHz": 186, "highest_NQR_line_MHz": 30.8}, "Cu": {"Vzz_1e21_V_per_m2": 1.04, "asymmetry": 0.39, "isotope": "63Cu", "quadrupole_coupling_size_MHz": 5.55, "highest_NQR_line_MHz": 2.84}, "Cl1": {"Vzz_1e21_V_per_m2": 10.5, "asymmetry": 0.79, "isotope": "35Cl", "quadrupole_coupling_size_MHz": 20.7, "highest_NQR_line_MHz": 11.4}, "Cl2": {"Vzz_1e21_V_per_m2": 9.99, "asymmetry": 0.49, "isotope": "35Cl", "quadrupole_coupling_size_MHz": 19.7, "highest_NQR_line_MHz": 10.3}, "Cl3": {"Vzz_1e21_V_per_m2": 10.9, "asymmetry": 0.43, "isotope": "35Cl", "quadrupole_coupling_size_MHz": 21.6, "highest_NQR_line_MHz": 11.1}}}, "structure": {"cell": {"a": 8.518, "b": 11.714, "c": 9.673, "beta": 111.4}, "sites": [["K", "4e", 0, 0.3671, 0.25], ["Bi", "4a", 0, 0, 0], ["Cu", "4e", 0, 0.6865, 0.25], ["Cl", "4e", 0, 0.1029, 0.25], ["Cl", "8f", 0.1276, 0.204, 0.6253], ["Cl", "8f", 0.1779, 0.4242, 0.9425]], "relaxed_in": "r²SCAN+rVV10", "starting_structure": "a calculated one from the Alexandria database"}, "ground_state": {"method": "r²SCAN+rVV10", "program": "dft", "energy_above_hull_meV_per_atom": 43, "magnetic_order": "none"}, "notes_on_the_results": {"notes": ["By Löwdin's projections, Bi's p orbital along the axis of Vzz holds 0.58 electrons, and the two across it 0.63 each on average. These counts move charge from anions to cations, so they compare only between sites with like neighbours, and to about 0.03 electron. In our tests an imbalance of under 0.2 electron followed the gradient poorly."]}, "run_times": {"this_property": ["r²SCAN+rVV10 single point with electric field gradients (16 atoms, 100 k-points, 800 eV cutoff): 45 s on 16 vCPUs (Intel Xeon).", "r²SCAN+rVV10 single point (16 atoms, 100 k-points): 24 s on 16 vCPUs (Intel Xeon).", "Together these used 18 vCPU-minutes."]}}